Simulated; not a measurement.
{"formula": "Ni2Pd8Al", "space_group": "C2/m", "property": "Bader charges", "method": {"name": "r²SCAN, with Bader's analysis of the density", "program": "our DFT code", "known_error": "In our tests on over 100 crystals, our DFT code's and VASP's mean charges of an element differed by 0.01 e in the median, and by about 0.3 e at most, in perchlorates, where our DFT code's match a calculation with all the electrons."}, "notes": ["Sites are numbered by element in the order of the structure's list, and are given only where an element's atoms differ by 0.05 e or more.", "A Bader charge is not an oxidation state: in a salt it's usually smaller, and in an alloy it also counts how the atoms share the space.", "Our own script averages the atoms' charges, and gives any maximum of the density on a bond between two like atoms of a non-metal or metalloid to those atoms.", "Electrons between the atoms, as in an electride, count as an atom's unless the density has a maximum there.", "The remaining notes are on the crystal's structure and ground state.", "r²SCAN can give a metal moments that are too large, or that the real one lacks, and can choose the wrong order."], "structure": {"cell": {"a": 13.709, "b": 3.923, "c": 6.016, "beta": 105.65}, "sites": [["Ni", "4i", 0.2745, 0, 0.3604], ["Pd", "4i", 0.0967, 0, 0.4586], ["Pd", "4i", 0.1796, 0, 0.9218], ["Pd", "4i", 0.3548, 0, 0.7988], ["Pd", "4i", 0.4567, 0, 0.263], ["Al", "2a", 0, 0, 0]], "relaxed_in": "r²SCAN", "starting_structure": "a calculated one from the Alexandria database"}, "values": {"mean_charges_e": {"Ni": 0.37, "Pd": -0.32, "Al": 1.82}, "charges_of_unlike_sites_e": {"Pd1": -0.27, "Pd2": -0.32, "Pd3": -0.29, "Pd4": -0.39}, "mean_basin_volumes_Å3": {"Ni": 11.1, "Pd": 15.8, "Al": 6.8}}, "ground_state": {"method": "r²SCAN", "program": "our DFT code", "energy_above_hull_meV_per_atom": 39, "magnetic_order": "ferromagnetic"}, "run_times": {"this_property": ["Our DFT code, r²SCAN single point with Bader charges (11 atoms, 640 k-points, spin-polarised): 98 s on 16 vCPUs (AMD EPYC)."]}}